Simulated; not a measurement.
{"formula": "Mg2Zr3Pd3", "space_group": "P6_3/mcm", "property": "phonon-limited electrical resistivity", "method": {"name": "Harmonic phonons and their coupling to the electrons by linear response in r²SCAN, without spin–orbit coupling, and then the Boltzmann equation, whose result our own script scales to the converged plasma energy", "program": "dft", "known_error": "In our tests it gave 0.35 to 1.6 times the measured resistivities of 37 compounds, and typically 0.85 times."}, "notes": ["The mesh of phonons stands for a supercell 16 Å wide. The electrons' smearing of 0.4 eV, with which the phonons were calculated, can hide a weak charge-density wave. For the sums over the Fermi surface, the phonons and their coupling were interpolated onto a much denser mesh.", "The resistivity that is given without an axis is the inverse of the conductivity's mean over directions, the mean free path is a mean too, and the plasma energy a root mean square.", "In our tests on 20 superconductors, λ in r²SCAN was typically 1.5 times the value inferred from experiment."], "caution": "Some of these results are doubtful; see the notes after them.", "structure": {"cell": {"a": 7.972, "c": 5.473}, "sites": [["Mg", "4d", "1/3", "2/3", 0], ["Zr", "6g", 0.2487, 0, 0.25], ["Pd", "6g", 0.6038, 0, 0.25]], "relaxed_in": "r²SCAN", "starting_structure": "a guess, made by putting other elements into another crystal's structure, and relaxing or resizing it with learned potentials"}, "values": {"resistivity_300K_microohm_cm": 120, "resistivity_by_axis_300K_microohm_cm": {"a": 160, "c": 83}, "resistivity_rise_300K_percent_per_K": 0.35, "resistivity_77K_microohm_cm": 23, "resistivity_of_8nm_wire_along_best_of_three_axes_300K_microohm_cm": 95, "current_weighted_mean_free_path_300K_nm": 1.6, "drude_lifetime_300K_fs": 4.9, "electronic_thermal_conductivity_by_wiedemann_franz_300K_W_per_m_K": 6.0, "plasma_energy_eV": 2.9, "plasma_energy_by_axis_eV": {"a": 2.5, "c": 3.4}, "root_mean_square_fermi_speed_1e6_m_per_s": 0.23, "states_of_both_spins_at_fermi_level_per_eV_per_atom": 1.16, "electron_phonon_coupling_lambda": 0.99, "transport_electron_phonon_coupling": 0.92, "phonon_energy_below_which_half_of_the_transport_coupling_lies_meV": 14, "phonon_energy_below_which_half_of_the_resistivity_at_77K_lies_meV": 12}, "ground_state": {"method": "r²SCAN", "program": "dft", "energy_above_hull_meV_per_atom": 2, "magnetic_order": "none"}, "notes_on_the_results": {"notes": ["The density of states is averaged over much less than 0.1 eV, and a mean over that range differs from it.", "In μΩ cm, the resistivity is 1207 times the transport coupling, λ_tr, over the square of the plasma energy in eV, times 0.97 for how fully 300 K excites the phonons, and times 0.92 for the rest: the current favours the states that scatter least, and the bands change within kT of the Fermi level. The rise with temperature and the value at 77 K are by Ziman's formula, which at 77 K lay 10 to 80% above the full Boltzmann equation in our tests.", "The mean free path is so short that a real crystal's resistivity would begin to saturate, below the value given. The wire is a square one along c, the best of three directions at right angles, whose walls scatter every electron diffusely. Wires in other directions may differ: in our two tests on cubic metals, they gave up to 7% more in NiAl, and about twice as much in ReO₃.", "The mean free path isn't scaled to the converged plasma energy, and its convergence with the mesh for the Fermi surface wasn't checked. With an eighth of the points on the mesh for the Fermi surface, the resistivity comes out within 1%, and the wire's differs by 1%. The full mesh's density of states is within 3% of the converged one. The phonons' own mesh wasn't refined. At q = (0, 0, 0.5) and q = (0.5, 0, 0.5) in the reciprocal axes of the cell that is given, where a distortion would double the primitive cell, the phonons are merely interpolated, so an instability there could be missed.", "The Fermi level lies on a narrow peak, where the density of states is 46% above its mean over about 0.2 eV either way. The smeared phonons don't feel that peak, and scattering would wash it out, so λ may be too high. Spin fluctuations are left out, and if they are strong here they would add to the resistivity."]}, "run_times": {"this_property": ["r²SCAN single point, 2 runs (16 atoms): 15 s (45 k-points) and 46 s (441 k-points) on 4 vCPUs (Intel Xeon).", "r²SCAN relaxation (16 atoms, 175 k-points, 2 steps): 10 s on 16 vCPUs (Intel Xeon).", "r²SCAN DFPT electron–phonon coupling with its ground state, Boltzmann resistivity and Eliashberg equations (16 atoms, 96 k-points, 12-point q-mesh, 2,592-point fine k- and q-mesh): 32 min on 60 vCPUs (Intel Xeon).", "Together these used 32 vCPU-hours."]}}